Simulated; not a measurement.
{"formula": "BaHfSi3O9", "space_group": "P-6c2", "property": "barrier to an ion's migration", "of": {"ion": "Ba", "charge": 2, "mechanism": "interstitial", "path": "the easiest"}, "method": {"name": "HSE06 in a supercell, on paths from nudged elastic bands in the learned potential PET-MAD", "program": "The DFT code, with UPET 0.3.1 and ASE 3.30 for the paths", "known_error": "In our tests on 21 barriers of charged defects in insulators, nearly all of them vacancies, HSE06 missed the measured one by 0.16 eV on average and was too low in 17, where r²SCAN missed by 0.13 eV."}, "notes": ["The barrier is the least energy, above the lowest form of one isolated interstitial, at which the hops that were found join into an endless path. The energy to make the interstitial, its binding to other defects, and zero-point motion are left out.", "The supercell has 84 atoms and repeats every 10.0 Å, with the crystal's lattice held. The interstitial is made by adding Ba²⁺, against a uniform background charge, so no polaron goes with it. The lattice is r²SCAN's, and HSE06's own could give another barrier. The potential has no notion of charge, so its own energies may be those of another charge.", "The potential's own figures and the hops' lengths come from structures that the learned potential PET-MAD relaxed and DFT didn't. The potential was trained on r²SCAN, and has no notion of charge.", "HSE06 samples the supercell's whole zone with one special k-point.", "Within one search, any second potential only recalculates the energies, with no atom moved, and its figures aren't given here.", "The search follows a limited number of forms and hops, and can miss a lower path.", "Fixed settings of the search for hops, unless a run says otherwise: BFGS relaxes the defect's forms to 0.015 eV/Å or for 150 steps, whichever comes first. Each hop is first relaxed halfway along, in up to 5 of the roomiest ways past the atoms in between. Only hops that may bear on a barrier, and a few more, get a band, by one of those ways. Another way gets one only if its middle lies below that band's top, so a lower way can be missed. A band starts with 5 to 9 images between its ends, and has springs of 1 eV/Å² and the improved tangent. FIRE moves it to 0.3 eV/Å or for 25 steps, and then, with its top image climbing and looser limits for the others, to 0.04 eV/Å or for 80 steps. A band that passes a resting place is split there. A top image that hasn't settled is then moved on its own, by BFGS. A hop is given up if its ends relax to other places, if over 0.12 eV/Å is left on its top image, or if an atom jumps over 2.2 Å between images. In a larger cell BFGS relaxes each form and saddle to 0.01 eV/Å or for 110 steps, with a saddle kept from moving along its unstable mode, or along its band if none is found. It counts as lost there if its fastest atom's distance to one of its 4 nearest neighbours changes by over 0.3 Å. Any band still running 120 minutes into the search is stopped, and so is any relaxation at 180 minutes.", "Fixed settings of the denser bands in PET-MAD: up to 12 hops that still have no saddle, and may decide the easiest path or the barrier that was asked for, get such bands from two starts, and keep the lower. Those have 7 to 35 images between their ends, whatever number the run has set, and springs of 5 eV/Å². FIRE moves them whole for up to 250 steps, and only then do their top images climb, by BFGS. They are given up 220 minutes into the search, and in this potential the search's other two limits on time are 180 minutes longer than usual.", "Fixed settings of DFT's correction of a hop: it takes up to 10 quasi-Newton steps, which start from the potential's force constants and move no atom over 0.2 Å. They end once the next is predicted to change the energy by under 0.02 eV, or 0.06 after the last that is allowed, and that change is added. A saddle whose first forces reach 0.15 eV/Å (rms) is also tested by a step off it, if any step is left. HSE06 takes its own such steps after the semilocal functional's, from that one's geometry and force constants wherever it has settled the cell.", "The values leave out spin–orbit coupling.", "The remaining notes are on the crystal's structure and ground state.", "The gap in r²SCAN is typically 20 to 30% too narrow, by our tests."], "caution": "Some of these results are doubtful; see the notes after them.", "values": {"barrier_eV": 2.69, "path_crosses_the_crystal": "along c", "hops_calculated_in_DFT": [{"between": "form B and form B", "atoms_move_by_Å": [2.45, 2.45], "saddle_above_the_lowest_form_eV": 2.69}, {"between": "form A and form A", "atoms_move_by_Å": [3.91, 3.91], "saddle_above_the_lowest_form_eV": 2.85}], "energy_above_the_lowest_form_eV": {"form A": 0.0, "form B": 2.53}, "neighbours_of_the_ion_that_moves_farthest": {"at_the_limiting_saddle": "6 O at 2.63 to 2.73 Å and 3 Si at 3.11 Å", "nearest_other_atom_there": "Ba at 3.23 Å", "nearest_O_there_had_they_not_moved": "2.56 to 2.67 Å"}, "by_the_learned_potential_alone": {"barrier_without_size_correction_eV": null, "energies_along_the_limiting_hop_without_size_correction_eV": [2.21, 2.25, 2.35, 2.39, 2.33, 2.24, 2.21], "limiting_hop_bows_by_Å": 0.0}}, "structure": {"cell": {"a": 6.772, "c": 10.021}, "sites": [["Ba", "2a", 0, 0, 0], ["Hf", "2c", "1/3", "2/3", 0], ["Si", "6k", 0.4443, 0.0529, 0.25], ["O", "6k", 0.4202, 0.2827, 0.25], ["O", "12l", 0.0869, 0.4081, 0.1165]], "relaxed_in": "r²SCAN", "starting_structure": "a calculated one from the Materials Project"}, "ground_state": {"method": "r²SCAN", "program": "dft", "energy_above_hull_meV_per_atom": 0, "magnetic_order": "none"}, "notes_on_the_results": {"notes": ["As the potential relaxes it in this supercell, without DFT, the interstitial can rest in several forms. Form A is at (0.67, 0.33, 0.00), with 12 O at 2.75 to 3.02 Å and 6 Si at 3.16 Å. Form B, which is 2.21 eV higher, is at (0.00, 0.00, 0.25), with 9 O at 2.63 to 2.83 Å, 3 Si at 2.98 Å and 2 Ba at 3.23 Å.", "The search found no way from form A onto the endless path that is as low as the path itself, whose forms lie about 2.5 eV or more above that one. That difference is part of the barrier, which therefore suits interstitials that have had time to settle among their forms. One that is already on the path moves more easily.", "The barrier isn't corrected for the strain between the defect and its periodic copies, which is often worth 0.1 eV. The potential's correction, from a cell of 252 atoms (15.4 Å), wasn't applied, since its energies shift there against each other by up to 0.50 eV, which is more than strain would explain, so the cell's size may matter more than usual. With the larger cell's energies, the potential's own barrier would go from 2.39 to 1.94 eV. No elastic band was run there, and its forms and saddles were only relaxed again, so one of them may have turned into another. By a sum over point charges, the charge's interaction with its copies makes the barrier too high by about 0.8 eV divided by the static permittivity, which wasn't calculated.", "For comparison, r²SCAN by the DFT code puts the limiting saddle 2.71 eV above the same form of the interstitial, in the same supercell, where HSE06 has 2.69. r²SCAN's forces were already small for the interstitial, which it left as the potential had relaxed it.", "On the interstitial as the potential had relaxed it, HSE06 found forces of 0.11 eV/Å (rms), and took 1 step, which moved atoms by up to 0.03 Å. On the saddle as r²SCAN had relaxed it, HSE06 found forces of 0.07 eV/Å (rms), for which the change from relaxing, under 0.02 eV, was only estimated.", "Of 5 candidate hops, the potential has a finished band for 4. The search dropped 1 of the 5 beforehand, for lying over about 5 eV halfway or for sliding to another resting place. With no correction for the cell's size, it has the limiting hop's top at 2.39 eV. The lowest hop that this calculation left to the potential is one from form A to form B, in which 2 atoms move together, by 3.91 and 2.45 Å, with its top at 3.40 eV.", "HSE06's barrier was sought only for the easiest path. In the semilocal functional, the easiest path takes 2.71 eV, and joining hops into one network in all three directions takes 3.60 eV, by a calculation that rests partly on structures which only the potential relaxed.", "The potential's own barrier has no value, since the interstitial's forms shift against each other by 0.42 eV between supercells of 84 and 252 atoms. Taken as they stand, its energies give 2.39 eV in this supercell."]}, "run_times": {"this_property": ["HSE06 single point, 8 runs: from 23 s (28 atoms, 18 k-points) to 78 s (85 atoms, 1 k-point, charged cell) on 16 vCPUs (AMD EPYC), summing to 7.0 min.", "The learned potential PET-MAD, relaxations and nudged elastic bands for an interstitial's hops, then single points of the smaller cell in PET-OMat (85 atoms, at least 4 paths, minima and saddles relaxed again with 253 atoms): 23 min on 16 vCPUs (AMD EPYC).", "The learned potential PET-MAD, finite-difference Hessian to precondition DFT's steps, 4 runs (85 atoms): 70 s to 1.7 min each on 4 vCPUs (AMD EPYC), summing to 6.2 min.", "r²SCAN single point, 6 runs (85 atoms, 1 k-point, charged cell): 25 to 32 s each on 4 vCPUs (AMD EPYC), summing to 2.8 min.", "Together these used 8.6 vCPU-hours."]}}